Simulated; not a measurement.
{"formula": "Na3In3SnO8", "space_group": "R-3m", "property": "effective masses", "method": {"name": "r²SCAN without spin–orbit coupling or phonons, as the bare bands' conductivity masses, averaged over each edge's carriers at 300 K", "program": "The DFT code and BoltzTraP2 26.3.1", "known_error": "We have no test on bands as narrow as its holes', whose masses depend strongly on the functional, and whose real carriers often hop as small polarons, while in our tests the electrons' masses of 12 semiconductors were 8% off HSE06's."}, "notes": ["A carrier's mass is the harmonic mean over directions.", "The distance to the next band is the least at one k-point, among the states within 0.1 eV of the edge.", "Values are capped at 50 mₑ. A heavier mass is only rough, and the interpolation's noise can make it far too light.", "The remaining notes are on the crystal's structure and ground state.", "The gap in r²SCAN is typically 20 to 30% too narrow, by our tests."], "values": {"electron_mass_mₑ": 0.33, "electron_masses_by_direction_mₑ": {"in the ab plane": 0.3, "along c": 0.42}, "electron_density_of_states_mass_mₑ": 0.33, "effective_density_of_conduction_states_at_300_K_per_cm3": 4.7e+18, "conduction_bottom_at": "Γ", "distance_to_the_next_conduction_band_eV": 3.76, "hole_mass_mₑ": 4.3, "hole_masses_by_direction_mₑ": {"in the ab plane": 2.9, "along c": "over 50"}, "hole_density_of_states_mass_mₑ": 12, "effective_density_of_valence_states_at_300_K_per_cm3": 1e+21, "valence_top_at": "Γ", "distance_to_the_next_valence_band_eV": 0.0}, "structure": {"cell": {"a": 6.445, "c": 16.504}, "sites": [["Na", "9d", 0.5, 0, 0.5], ["In", "9e", 0.5, 0, 0], ["Sn", "3a", 0, 0, 0], ["O", "6c", 0, 0, 0.2638], ["O", "18h", 0.1578, 0.8422, 0.0675]], "relaxed_in": "r²SCAN", "starting_structure": "a calculated one from the Alexandria database"}, "ground_state": {"method": "r²SCAN", "program": "dft", "energy_above_hull_meV_per_atom": 21, "magnetic_order": "none"}, "notes_on_the_results": {"notes": ["Holes, whose edge lies at Γ: 2.91 mₑ in the ab plane and 72 along c, with a harmonic mean of 4.27. Their density-of-states mass, with all bands and valleys, is 12.0 mₑ. At the edge's own wavevector, the next band lies 0.03 eV lower. Among the states within 0.1 eV of the edge, that vertical distance falls to zero."]}, "run_times": {"this_property": ["r²SCAN single point with band energies, 3 runs (15 atoms, 4×4×4 k-mesh): from 13 s (bands at 1 k-point) to 22 s (bands at 40 k-points) on 4 vCPUs (Intel Xeon), summing to 51 s.", "r²SCAN single point with band energies, 4 runs (15 atoms, 4×4×4 k-mesh): from 12 s (bands at 246 k-points) to 28 s (bands at 320 k-points) on 16 vCPUs (Intel Xeon), summing to 73 s.", "BoltzTraP2, band interpolation and Boltzmann transport (15 atoms, 10 bands, 538 irreducible k-points): 25 s on 4 vCPUs (AMD EPYC).", "Together these used 25 vCPU-minutes."]}}